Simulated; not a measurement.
{"formula": "Cs2Rb4BiSb", "space_group": "P-6m2", "property": "band gap", "method": {"name": "HSE06, without phonons or spin–orbit coupling, but for the values that name the coupling", "program": "dft", "known_error": "In our tests on 27 semiconductors to which it gave under 1 eV, HSE06 missed the measured gap by 0.2 eV on average."}, "notes": ["The change that spin–orbit coupling makes to the gap is from HSE06 made self-consistent with it.", "The gap with the coupling is the one to compare with measurement.", "In our tests on 16 gaps under 4 eV, HSE06 with the coupling was 0.2 eV narrower than measured on average, and it can be 1 eV narrower in an ionic crystal."], "caution": "Some of these results are doubtful; see the notes after them.", "values": {"band_gap_eV": 0.37, "gap_type": "indirect", "valence_top_at": "H", "conduction_bottom_at": "Γ", "least_direct_gap_eV": 0.51, "least_direct_gap_at": "Γ", "band_gap_with_spin_orbit_eV": 0.09, "least_direct_gap_with_spin_orbit_eV": 0.27}, "structure": {"cell": {"a": 6.563, "c": 11.091}, "sites": [["Cs", "1a", 0, 0, 0], ["Cs", "1b", 0, 0, 0.5], ["Rb", "2h", "1/3", "2/3", 0.3351], ["Rb", "2i", "2/3", "1/3", 0.1688], ["Bi", "1c", "1/3", "2/3", 0], ["Sb", "1f", "2/3", "1/3", 0.5]], "relaxed_in": "r²SCAN+rVV10", "starting_structure": "a calculated one from the Open Quantum Materials Database"}, "ground_state": {"method": "r²SCAN+rVV10", "program": "dft", "energy_above_hull_meV_per_atom": 63, "band_gap_eV": 0.17, "band_gap_with_spin_orbit_eV": 0.0, "magnetic_order": "none"}, "notes_on_the_results": {"notes": ["In so narrow a gap the coupling may have inverted the bands, which this calculation doesn't check.", "The remaining notes are on the crystal's structure and ground state.", "Spin–orbit coupling takes the ground state's density of states at the Fermi level from 0.00 to 0.26 per eV per atom."]}, "run_times": {"this_property": ["HSE06 single point with band energies, 6 runs (8 atoms): from 15 s (32 k-points, bands at 2 k-points) to 45 s (32 k-points, bands at 3 k-points) on 16 vCPUs, summing to 3.3 min.", "HSE06+SOC single point with band energies, 2 runs (8 atoms, 32 k-points): 3.2 min (bands at 1 k-point) and 6.0 min (bands at 3 k-points) on 32 vCPUs (Intel Xeon).", "Together these used 5.8 vCPU-hours."]}}